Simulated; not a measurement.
{"formula": "Sr2MgAu3In4", "space_group": "P-4m2", "property": "optical response and colour of a metal", "method": {"name": "r²SCAN", "program": "dft", "known_error": "In our tests on 21 metals, its reflectance near 633 nm missed the measured one by 4 percentage points in the median, but by 19 to 28 in copper, TiN and AuAl₂, and in an earlier test by 38 in VN."}, "notes": ["The spectrum is that of independent particles, without local fields or spin–orbit coupling. The free electrons' damping isn't calculated, but taken as 0.1 eV. The transitions between bands are smeared by 0.1 eV, and their lifetimes, which would smooth peaks and dips, are left out.", "A reflectance is a flat surface's at normal incidence, and the colour is that of its mirror reflection in daylight. They and ε are means over polarisations. The film is free-standing and has that mean ε, and the sunlight is AM1.5G. The sphere is far smaller than the wavelength, and a value for a range is a mean over photon energy. The dip is the lowest clear local minimum from 390 to 750 nm, and its place is only rough.", "r²SCAN puts the filled d bands of Au too high, so any transitions from them begin too low, in a true metal by some tenths of an eV.", "The lowest plasmon is taken as the first energy at which ε₁ rises through zero with an ε₂ under 2, or under 5 if that zero is sharp. The strongest peak of energy loss can lie far higher. Over 8 eV ε₁ often grazes zero, so the plasmon can be many eV wide, and another zero could have counted. Its energy hasn't been tested against measurement."], "structure": {"cell": {"a": 4.517, "c": 12.344}, "sites": [["Sr", "2g", 0, 0.5, 0.2585], ["Mg", "1a", 0, 0, 0], ["Au", "1b", 0.5, 0.5, 0], ["Au", "2g", 0, 0.5, 0.6378], ["In", "1c", 0.5, 0.5, 0.5], ["In", "1d", 0, 0, 0.5], ["In", "2g", 0, 0.5, 0.8582]], "relaxed_in": "r²SCAN", "starting_structure": "a calculated one from the Alexandria database"}, "values": {"unscreened_plasma_energy_of_free_electrons_eV": 5.52, "least_unscreened_plasma_energy_over_polarisations_eV": 4.93, "polarisation_of_plasmon_and_onset": "across c", "lowest_plasmon_eV": 10.79, "interband_onset_eV": null, "reflectance_percent": {"450 nm": 49, "550 nm": 58, "633 nm": 65, "650 nm": 64}, "permittivity_at_633_nm": {"ε1": -10, "ε2": 15}, "dip_in_reflectance": {"wavelength_nm": 740, "reflectance_percent": 58}, "interband_ε2": {"0.5 eV": 67, "0.75 eV": 31, "1 eV": 17, "1.25 eV": 11, "1.5 eV": 11, "2 eV": 13, "3 eV": 8.5, "5 eV": 4.8}, "plasmonic_quality_−ε1/ε2_at_633_nm": 0.67, "colour_CIELAB": {"L*": 81, "a*": 5, "b*": 10, "C*": 11}, "sunlight_absorbed_by_an_opaque_piece_percent": 33, "daylight_through_a_10_nm_film_percent": 39, "width_of_hyperbolic_range_eV": 0.0, "absorption_of_a_small_sphere_in_water_um2_per_um3": {"400 to 700 nm": 26, "700 to 1350 nm": 6.4}, "mean_interband_ε2_from_800_to_2500_nm": 23}, "ground_state": {"method": "r²SCAN", "program": "dft", "energy_above_hull_meV_per_atom": 64, "magnetic_order": "none"}, "notes_on_the_results": {"notes": ["The free electrons' plasma energy is 5.52 eV (5.8 across c and 4.9 along c). The plasmon is given for light polarised across c, where the crystal conducts best. With the transitions between bands, the lowest plasmon lies at 10.79 eV, where that polarisation's ε₁ rises through zero and ε₂, with the free electrons' part, is 1.0.", "Up to 8 eV, the mean ε₂ of the transitions between bands has a local peak of 16 at 1.8 eV. For light polarised across c, the ε₂ of the transitions between bands is already over 1 at 0.3 eV, the lowest energy that is looked at, so no onset is given. A clear window, in which it stays under 1 just above the plasmon, is looked for only where the plasmon lies under 5 eV.", "The absorption of a small sphere of it in water has no strong, clear peak between 0.5 and 5 eV, but rises to 102 μm² per μm³ by 5 eV. The sphere's plasmon needs ε₁ near −3.5 and a small ε₂.", "From 3.25 eV to 3.44 eV, ε₁ is negative for one polarisation and positive for another. But to count as hyperbolic it has to be larger in size than ε₂ in both, and no such range is 0.05 eV wide. Within that stretch it comes nearest at 3.36 eV, where ε is −2.6 + 7.4i across c and 0.85 + 11i along c."]}, "run_times": {"this_property": ["r²SCAN single point with independent-particle optics (10 atoms, 256 k-points, 128-point k-mesh for the optics, 153 bands, k·p interpolation between the k-points): 2.3 min on 4 vCPUs (AMD EPYC)."]}}